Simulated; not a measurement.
{"formula": "Ca2ZnSb2", "space_group": "Ibam", "property": "optical response and colour of a metal", "method": {"name": "r²SCAN+rVV10", "program": "dft", "known_error": "In our tests on 21 metals, its reflectance near 633 nm missed the measured one by 4 percentage points in the median, but by 19 to 28 in copper, TiN and AuAl₂, and in an earlier test by 38 in VN."}, "notes": ["The spectrum is that of independent particles, without local fields or spin–orbit coupling. The free electrons' damping isn't calculated, but taken as 0.1 eV. The transitions between bands are smeared by 0.1 eV, and their lifetimes, which would smooth peaks and dips, are left out.", "A reflectance is a flat surface's at normal incidence, and the colour is that of its mirror reflection in daylight. They and ε are means over polarisations. The film is free-standing and has that mean ε, and the sunlight is AM1.5G. The sphere is far smaller than the wavelength, and a value for a range is a mean over photon energy."], "caution": "Some of these results are doubtful; see the notes after them.", "values": {"unscreened_plasma_energy_of_free_electrons_eV": null, "polarisation_of_plasmon_and_onset": "none, as they are those of the mean ε", "lowest_plasmon_eV": null, "interband_onset_eV": null, "reflectance_percent": {"450 nm": 43, "550 nm": 41, "633 nm": 41, "650 nm": 40}, "permittivity_at_633_nm": {"ε1": 18, "ε2": 7.3}, "interband_ε2": {"0.5 eV": 0.13, "0.75 eV": 0.5, "1 eV": 0.86, "1.25 eV": 1.0, "1.5 eV": 2.0, "2 eV": 8.3, "3 eV": 15, "5 eV": 8.1}, "colour_CIELAB": {"L*": 71, "a*": 0, "b*": -2, "C*": 2}, "sunlight_absorbed_by_an_opaque_piece_percent": 62, "daylight_through_a_10_nm_film_percent": 32, "width_of_hyperbolic_range_eV": 0.0, "absorption_of_a_small_sphere_in_water_um2_per_um3": {"400 to 700 nm": 7.0, "700 to 1350 nm": 0.73}, "mean_interband_ε2_from_800_to_2500_nm": 0.88}, "structure": {"cell": {"a": 6.627, "b": 12.993, "c": 6.485}, "sites": [["Ca", "8j", 0.2046, 0.3644, 0], ["Zn", "4a", 0, 0, 0.25], ["Sb", "8j", 0.2257, 0.1208, 0]], "relaxed_in": "r²SCAN+rVV10", "starting_structure": "a guess, made by putting other elements into another crystal's structure, and relaxing or resizing it with learned potentials"}, "ground_state": {"method": "r²SCAN+rVV10", "program": "dft", "energy_above_hull_meV_per_atom": 13, "magnetic_order": "none"}, "notes_on_the_results": {"notes": ["In this method it is a semimetal, whose few free carriers depend on how the Fermi level is smeared. Their plasma energy comes out about 0.6 eV (0.6 along a, 0.7 along b and 0.6 along c), which is too rough to count as a value, and the plasmon gets none either.", "Up to 8 eV, the mean ε₂ of the transitions between bands has a local peak of 17 at 3.2 eV. It is already over 1 at 0.3 eV, the lowest energy that is looked at, so no onset is given. But it falls under 1 higher up. Counting only energies below 5 eV, it stays there longest from 0.35 eV, and that stretch ends at 1.25 eV.", "At 633 nm, depending on the polarisation, it reflects 39% along a, 41% along b and 43% along c, a contrast of 4 points.", "The absorption of a small sphere of it in water has no strong, clear peak between 0.5 and 5 eV, but rises to 65 μm² per μm³ by 5 eV. The sphere's plasmon needs ε₁ near −3.5 and a small ε₂.", "From 3.95 eV to 4.21 eV, ε₁ is negative for one polarisation and positive for another, and that is the widest of several such stretches. But to count as hyperbolic it has to be larger in size than ε₂ in both, and no such range is 0.05 eV wide. Within that stretch it comes nearest at 4.06 eV, where ε is 0.71 + 13i along a, 0.69 + 13i along b and −0.85 + 15i along c.", "The remaining notes are on the crystal's structure and ground state.", "The crystal lies 13 meV per atom above another structure of this formula, one built by analogy with a form of Ca₂CdSb₂, in space group Pnma.", "The ground state's bands, in r²SCAN+rVV10, touch or overlap only slightly, and that functional can close a real gap."]}, "run_times": {"this_property": ["r²SCAN+rVV10 single point with independent-particle optics (10 atoms, 240 k-points, 120-point k-mesh for the optics, 160 bands, k·p interpolation between the k-points): 1.8 min on 4 vCPUs (AMD EPYC)."]}}